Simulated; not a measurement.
{"film": "hydrogenated amorphous silicon carbonitride (SiCN:H) with 21% H", "gas": "HF", "method": "Plane-wave PAW DFT in VASP 6.6.1, at Γ, in fixed periodic cells with one neutral molecule or atom of the gas. The learned potential PET-MAD-S 1.6, with D3, proposed the sites and paths, and chose the optimiser's steps. Any structure here was then relaxed on r²SCAN+rVV10's own forces, with a cutoff of 400 eV and VASP's standard PAW datasets for most non-metals. Those settings also gave the vibrations, and leave multiple bonds such as N₂'s about 1% too long. Energies are single points at those structures, with more accurate datasets and a cutoff of 600 eV, in r²SCAN+rVV10, rev-vdW-DF2, PBE0-D3(BJ) and r²SCAN. The last lacks long-range dispersion, and any of them may prefer another site or path than the first's. Spin is assumed to be absent. Energies have no zero-point or thermal term, unless they say so.", "cells": "The film is modelled by 5 periodic cells, with no surface, which were chosen from 12 for a low energy and a wide gap. Each was built from chosen groups, with no dangling bond, by Wooten, Winer and Weaire's bond switching on our own rough springs, at a chosen 2.35 g/cm³, so its chemistry is assumed, and a deposited film has more defects. The learned potential PET-MAD-S 1.6 then relaxed each, with or without a brief anneal, and kept whichever of 60 or more local disturbances lowered it, and r²SCAN+rVV10 relaxed it to zero stress. Relaxing them broke a few bonds in four of the five, so their gaps may be those of defects. This case tried 5 of them, with their atoms relaxed again in VASP.", "check_against_measurements": "This case has no verdict of its own. r²SCAN+rVV10's medians, with zero-point energy, were compared with measurements by marks that were set beforehand. Plain, melt-quenched amorphous SiO₂ passes, against silica glass. For He, Ne, H₂, O₂, Ar and N₂ the barriers to diffusion are off by 0.11 eV (14%) on average, and the permeabilities, at 200 to 1,000 °C, by a factor of 5. With Kr too, the permeabilities' activation energies are off by 0.16 eV (19%). Ar's barriers are too high, and O₂'s and N₂'s too low. SiO₂ of ordinary density that was built by bond switching is too open: its permeabilities are about 30 times too high, and their activation energies just miss their mark of 25%. A looser set of four barriers to diffusion, whose real films may differ from these cells, is off by 44%, and misses its mark of 35%. He's in amorphous ZrSiO₄ is within 1%, and water's is too low by under 10% in SiO₂ and by about a quarter in porous SiCOH, but H₂'s in hydrogenated carbon is six times too high. Against membranes that probably have pores or defects, with no mark, the activation energies of He and H₂ in SiC:H are six to eight times too high, and in the most methylated SiCOH, He's is about 20% too high and CO₂'s a third of the measured one. So a deposited film may pass a gas far more easily than these cells do.", "known_errors": "These are of the barrier to permeation in r²SCAN+rVV10, with percentages of the values' mean size. A case's cells scatter by 0.42 eV (37%) on average, as a standard deviation, so a median of five is itself rough. In cells of 22 films, nearly all of light elements, eight k-points or single points in a second code (our DFT code) each moved it by under 0.01 eV (under 1%) on average. Relaxing at the final settings moved it by 0.02 eV (1%), mostly through one cell that fell by a fifth. In the learned potential, eight copies of the cell with one molecule lowered it by 0.04 eV (3%) on average, and by up to 0.12 eV, in the 20 that converged. A harder search from another seed gave the same value, to 0.03 eV, in 24 of 28 cells, a lower one in two, a higher one in one, and no path in one. ", "film_alone": {"atoms_in_a_cell": {"Si": 46, "N": 32, "C": 26, "H": 28}, "density_g_per_cm3": 2.45, "median_gap_at_Γ_eV": {"r²SCAN+rVV10": 1.91, "rev-vdW-DF2": 1.65, "PBE0-D3(BJ)": 3.42, "r²SCAN": 1.92}}, "definitions": "A cell's path is the lowest that was found on which the gas can go on without end, in any one direction, through the periodic film. A window is a narrow place between two voids, and a top is a maximum of the energy along a path. The barrier to permeation is the highest top's energy minus the free gas's, and is negative where the whole path lies below that. The barrier to diffusion is that top's energy minus the cell's lowest site's, for a gas that has come to equilibrium among the sites. The gas has to stay whole, with no new covalent bond, though it may bind to a metal's ion, and H₂O, NH₃, HF and H₂ to any cation. Nothing here includes pinholes, cracks, grain boundaries, pores wider than a cell or transport after a reaction, any of which can carry far more in a real film. The potential searched the windows, dropping any hop in which the gas reacts, and it alone shows that a path joins up. DFT converged those of its tops that could be the highest, and their rivals, and then relaxed to both sides of the highest. A ring is a loop of the film's bonds at that top. The gas is followed in straight lines from the top to the minima on both sides, and may cross the smallest ring well before or after the top, which counts only if that ring is still whole. A larger ring is also named if one was found around the gas at the top. A top's lowest vibration is taken for the one along the path, and is left out. The gas's vibrations are harmonic, with the film held. One whose force constant is negative or under 0.05 eV/Å² is listed as soft, and is raised to that wherever it's used. The film's strain energy is that of its atoms as they stand, with the gas taken away, minus the relaxed film's. Two of the film's atoms count as bonded up to 0.33 Å beyond their covalent radii's sum, but not a metal to a metal, Si or Ge, nor two cations that only share an edge. A bond is listed as broken or made only if their distance also changes by more than 0.5 Å.", "cells_with_a_value": 3, "doubts": ["Some of these results are doubtful; see the notes after them."], "median_barrier_to_permeation_eV": {"r²SCAN+rVV10": 0.33, "rev-vdW-DF2": 0.5, "PBE0-D3(BJ)": 0.39, "r²SCAN": 0.5}, "methods_with_dispersion_agree_on_that": {"on_the_sign": true, "spread_eV": 0.17, "as_a_percent_of_r²SCAN+rVV10's": 52}, "median_barrier_to_diffusion_eV": {"r²SCAN+rVV10": 1.11, "rev-vdW-DF2": 1.23, "PBE0-D3(BJ)": 1.1, "r²SCAN": 1.12}, "r²SCAN+rVV10's_medians_with_the_gas's_zero-point_energy_eV": {"permeation": 0.39, "diffusion": 1.1}, "rough_permeability": {"about": "By transition-state theory at each cell's highest top alone: (kT/h) × (q_top/q_gas) × exp(−E/kT) × L²/(3V) ÷ RT. E is the barrier to permeation with no zero-point energy, L the path's repeat and V the cell's volume. q_top is the partition function of the gas's vibrations there, less the lowest, and q_gas the free ideal gas's in a unit volume, both from the bottoms of their wells. Every method takes r²SCAN+rVV10's vibrations. For a dilute gas, the flux through a film is this times the difference in pressure, divided by the thickness. It leaves out other paths and tops, tunnelling, the film's own motion and any change in the film on heating. It's therefore uncertain by a power of ten at best, and by many where the barrier is high, the film is cold or the cells differ. At 25 °C the median cell's lowest site would be half full at about 1e-1 Pa, above which the gas isn't dilute and this may not hold.", "median_log10_of_mol_per_m_s_Pa": {"25 °C": {"r²SCAN+rVV10": -21.0, "rev-vdW-DF2": -23.9, "PBE0-D3(BJ)": -22.0, "r²SCAN": -23.8}, "200 °C": {"r²SCAN+rVV10": -18.6, "rev-vdW-DF2": -20.5, "PBE0-D3(BJ)": -19.3, "r²SCAN": -20.4}, "400 °C": {"r²SCAN+rVV10": -17.4, "rev-vdW-DF2": -18.7, "PBE0-D3(BJ)": -17.8, "r²SCAN": -18.7}}, "r²SCAN+rVV10's_in_each_cell": {"25 °C": [-30.9, -21.0, -9.2], "200 °C": [-25.1, -18.6, -10.9], "400 °C": [-22.2, -17.4, -11.8]}}, "by_cell": {"cell 1": {"search": "The potential tried 71 windows and relaxed 25 hops among 40 sites, in 19,838 force calls. The path repeats after 11.3 Å. DFT was run at 1 of its 9 tops, and at 3 of rival paths.", "highest_top": {"energy_above_the_free_gas_eV": {"r²SCAN+rVV10": 0.89, "rev-vdW-DF2": 1.02, "PBE0-D3(BJ)": 0.92, "r²SCAN": 1.05}, "r²SCAN+rVV10": {"it_is": "a converged saddle", "zero-point_energy_above_the_free_gas's_eV": 0.07, "gas's_wavenumbers_per_cm": [260, 290, 600, 740, 3370], "gas's_bonds_Å": [0.959], "nearest_contacts_Å": "H···H 1.80, F···H 1.84, H···C 1.91, F···H 1.93, F···H 2.19, H···Si 2.33", "gas's_Bader_charge": -0.07, "from_its_centre_to_the_untouched_film's_nearest_atom_Å": 1.35, "film's_largest_move_Å": "H 0.85", "film's_strain_energy_eV": 0.52, "film's_bonds_changed": "none", "gas's_atoms_from_its_centre_Å": "F 0.02 0.04 0.01; H -0.28 -0.84 -0.21", "film's_atoms_within_4_Å_of_that_centre": "H -1.34 0.46 -1.15; H -0.63 0.28 1.81; H 2.11 -0.56 0.25; H -1.42 -1.55 -1.41; C 1.95 -1.61 0.00; H -2.36 0.53 1.17; C -1.42 0.84 -2.16; C -0.62 -2.29 -1.41; Si 1.15 -1.82 -1.76; H 1.62 1.76 -1.43; H -1.48 -2.13 1.69; H -1.42 1.93 -1.99; Si -0.45 1.28 2.84; Si 0.21 0.80 -3.11; Si 1.10 -2.75 1.31; H 2.65 1.29 1.40; N 1.31 -0.58 -2.94; C -0.83 -3.00 1.56; C 1.38 2.11 -2.44; H 2.97 -2.05 -0.02; N -3.24 0.94 1.47; Si -0.74 -3.64 -0.13; N -0.58 2.95 2.35; N 1.12 1.04 3.57; H 0.96 3.10 -2.31"}}, "barrier_to_diffusion_eV": {"r²SCAN+rVV10": 1.67, "rev-vdW-DF2": 1.74, "PBE0-D3(BJ)": 1.58, "r²SCAN": 1.65}, "the_step_across_that_top_in_r²SCAN+rVV10": {"gas's_move_Å": 6.0, "film's_largest_move_Å": 0.3, "smallest_ring_found_that_the_gas_passes_through": "Si₉C₄N₅", "top_above_the_minima_on_its_two_sides,_at_the_relaxations'_settings_eV": [1.41, 1.7]}}, "cell 3": {"search": "The potential tried 71 windows and relaxed 31 hops among 26 sites, in 20,910 force calls. The path repeats after 10.7 Å. DFT was run at 5 of its 11 tops, and at 2 of rival paths.", "highest_top": {"energy_above_the_free_gas_eV": {"r²SCAN+rVV10": 0.33, "rev-vdW-DF2": 0.5, "PBE0-D3(BJ)": 0.39, "r²SCAN": 0.5}, "r²SCAN+rVV10": {"it_is": "a converged saddle", "zero-point_energy_above_the_free_gas's_eV": 0.05, "gas's_wavenumbers_per_cm": [100, 260, 310, 660, 3650], "gas's_bonds_Å": [0.947], "nearest_contacts_Å": "F···H 1.82, F···H 1.91, H···N 2.09, H···N 2.18, H···Si 2.21, F···H 2.34", "gas's_Bader_charge": -0.09, "from_its_centre_to_the_untouched_film's_nearest_atom_Å": 1.75, "film's_largest_move_Å": "H 0.28", "film's_strain_energy_eV": 0.19, "film's_bonds_changed": "none", "gas's_atoms_from_its_centre_Å": "F 0.00 0.05 0.00; H 0.08 -0.89 0.05", "film's_atoms_within_4_Å_of_that_centre": "H 0.82 0.18 -1.62; H -1.80 -0.27 0.57; H -0.96 0.56 2.07; H -1.68 1.96 -0.34; N 0.86 2.49 -0.15; N 0.88 -0.37 -2.48; H 0.82 2.27 -1.14; Si -0.72 2.51 0.65; C -0.57 1.57 2.21; N -2.43 -0.85 1.11; N 1.24 -2.00 1.53; N -0.32 -2.63 -1.05; Si 0.10 -3.03 0.62; H -2.51 -0.59 -1.72; Si 0.96 -2.07 -2.17; H 3.18 -0.47 0.63; Si 1.24 1.53 2.87; Si 2.85 -1.91 0.80; Si -1.99 -1.76 2.51; N -1.12 -3.01 1.80; C -2.97 -1.58 -1.63; H 2.91 1.61 -1.76; C 2.63 -2.45 -1.20; Si 1.10 -1.46 3.33; H 3.26 -1.61 -1.55; Si -3.46 -1.89 0.11; N 1.93 0.04 3.48"}}, "barrier_to_diffusion_eV": {"r²SCAN+rVV10": 1.11, "rev-vdW-DF2": 1.23, "PBE0-D3(BJ)": 1.1, "r²SCAN": 1.12}}, "cell 5": {"search": "The potential tried 72 windows and relaxed 60 hops among 32 sites, in 34,880 force calls. The path repeats after 11.3 Å. DFT was run at 4 of its 6 tops, and at 8 of rival paths. It found a dip beside the highest, and so searched on beyond that.", "highest_top": {"energy_above_the_free_gas_eV": {"r²SCAN+rVV10": -0.33, "rev-vdW-DF2": -0.25, "PBE0-D3(BJ)": -0.26, "r²SCAN": -0.18}, "r²SCAN+rVV10": {"it_is": "a converged saddle", "zero-point_energy_above_the_free_gas's_eV": 0.04, "gas's_wavenumbers_per_cm": [60, 150, 280, 450, 3810], "gas's_bonds_Å": [0.942], "nearest_contacts_Å": "H···H 2.03, H···H 2.04, F···H 2.26, F···H 2.30, H···N 2.33, H···Si 2.62", "gas's_Bader_charge": -0.04, "from_its_centre_to_the_untouched_film's_nearest_atom_Å": 2.23, "film's_largest_move_Å": "H 0.20", "film's_strain_energy_eV": 0.05, "film's_bonds_changed": "none", "gas's_atoms_from_its_centre_Å": "F 0.00 0.01 0.05; H -0.05 -0.25 -0.86", "film's_atoms_within_4_Å_of_that_centre": "H 2.04 -0.78 0.62; H 0.40 -2.24 0.27; H -1.58 0.76 -1.72; H 0.12 1.84 1.99; H -0.35 -1.03 2.53; H 0.50 0.15 -2.78; N -0.76 -1.51 -2.69; C 0.49 -3.17 -0.29; C 2.67 -1.39 1.27; Si -2.05 -0.37 -2.55; N 1.36 0.59 -3.10; C 0.74 1.95 2.89; H -3.03 -0.14 1.91; C 0.32 -1.25 3.40; H 1.79 1.93 2.56; Si -0.48 -3.15 -1.90; H 3.19 -0.68 1.94; Si 1.64 -2.30 2.60"}}, "barrier_to_diffusion_eV": {"r²SCAN+rVV10": 0.62, "rev-vdW-DF2": 0.64, "PBE0-D3(BJ)": 0.58, "r²SCAN": 0.6}, "the_step_across_that_top_in_r²SCAN+rVV10": {"gas's_move_Å": 1.4, "film's_largest_move_Å": 0.3, "smallest_ring_found_that_the_gas_passes_through": "Si₁₀C₄N₆", "top_above_the_minima_on_its_two_sides,_at_the_relaxations'_settings_eV": [0.2, 0.01]}}}, "notes_on_the_results": {"doubts": ["The gas broke up or bonded to the film in 190 of the learned potential's 904 relaxations to a site, and in r²SCAN+rVV10's runs at 5 of 41 sites and tops. Those runs are left out. Many starts force it into tight places, so that share isn't a likelihood. Such a reaction could hold it more tightly, or carry it through in another form. A path also has to go round any hop in which it reacts, which can make the barrier far higher.", "There is no value in cells 2 and 4. The learned potential found no endless path on which the gas that it was shown stays whole, so DFT had none to try.", "A cell with no path may be one of the higher ones, which would leave the medians too low.", "In r²SCAN+rVV10 the gas reacts with the film on its way down from cell 3's highest top. That top is still counted, but the gas wouldn't stay whole on that path.", "In cell 3, r²SCAN+rVV10 confirmed no saddle at 1 of the path's tops, and slid well aside and below the proposal there, so the value may be too low."]}, "run_times": ["r²SCAN+rVV10 relaxation and vibrations of the free gas, in VASP (2 atoms): 341 s on 16 vCPUs (Intel Xeon).", "single points in r²SCAN+rVV10, then rev-vdW-DF2, then r²SCAN, then PBE0-D3(BJ), in VASP, 14 runs (2 to 134 atoms): 238 to 1,603 s each on 16 vCPUs (AMD EPYC, Intel Xeon).", "r²SCAN+rVV10 relaxation of the film alone, in VASP, 6 runs (132 atoms): 229 to 448 s each on 16 vCPUs (AMD EPYC, Intel Xeon).", "the search for sites and paths with the learned potential PET-MAD-S 1.6, 5 runs (134 atoms): 1,683 to 8,644 s each on 16 vCPUs (AMD EPYC).", "r²SCAN+rVV10 relaxation of the gas at a site, in VASP, 18 runs (134 atoms): 156 to 1,174 s each on 16 vCPUs (AMD EPYC, Intel Xeon).", "r²SCAN+rVV10 search for the saddle at a top, in VASP, 24 runs (134 atoms): 361 to 7,331 s each on 16 vCPUs (AMD EPYC, Intel Xeon).", "r²SCAN+rVV10 relaxations from both sides of the highest top, in VASP, 3 runs (134 atoms): 643 to 1,825 s each on 16 vCPUs (AMD EPYC).", "single points in r²SCAN+rVV10, in VASP, 8 runs (132 atoms): 202 to 383 s each on 16 vCPUs (AMD EPYC, Intel Xeon).", "r²SCAN+rVV10 vibrations of the gas in the held film, in VASP, 8 runs (134 atoms): 542 to 1,193 s each on 16 vCPUs (AMD EPYC, Intel Xeon)."]}